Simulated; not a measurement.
{"material": "amorphous As₂₅Se₂₉Te₂₇S₁₉", "family": "selector and phase-change alloys", "design": {"base": "As", "second": "Se", "second_percent": 29, "third": "Te", "third_percent": 27, "fourth": "S", "fourth_percent": 19}, "nominal_atomic_percent": {"As": 25.0, "S": 19.0, "Se": 29.0, "Te": 27.0}, "method": "One cell of this glass, which learned potentials quenched from the melt and DFT then relaxed. One cell's values scatter about the glass's. The melts were cooled under a load, which was chosen to bring six trial glasses near their measured densities. So fast a quench leaves more disorder than a real glass has, and the composition may really crystallise or unmix. VASP then calculated the cells in r²SCAN+rVV10 at one k-point, without spin. A cell counts as relaxed if no force is over 0.15 eV/Å. A learned potential proposes how the ions follow a strain or a field, and directions in which it slides are pinned. That can leave one cell's modulus a fifth too high. The moduli are Voigt's averages, an upper bound. Neighbours are counted within 0.4 Å of the sum of their covalent radii but not across four-membered rings, and their means are over the atoms. The mean bond length averages each kind of bond's median. The formation energy is from the elements' crystals and molecules, whose runs had their own cutoff and k-meshes, with no correction. The electrons' responses are plain r²SCAN's. The spectrum is of independent electrons on a finer mesh, with the empty bands raised by HSE06's shift. Tauc's line is fitted where α is 100,000 to 400,000 per cm. The index is at 1550 nm, from that spectrum alone. The index leaves out the defects' absorption, below the Tauc gap or under 0.25 eV in r²SCAN. A nearly gapless cell's index can be a fifth from the others'.", "check_against_measurements": {"summary": "Against measurements on chalcogenide films and glasses, this method's mean error, and its root-mean-square error in a change, were: density 3% low and 4% (32 cases, and 1 with no value); Young's modulus 14% low and 20% (32 cases); index 7% high and 11% (18 cases); dielectric constant κ 4% high and 24% (8 cases, and 2 with no value); Tauc gap 22% low and 29% (27 cases). Over amorphous materials of all sorts, they were 1% high and 2% for 50 bond lengths, and 1% high and 13% for 53 coordination numbers. Between like materials the Tauc gap did no better than predicting no change. There were too few cases to judge dielectric constant κ. No formation energy or thermal conductivity was compared.", "properties": {"density": {"bar": "met", "least_change_taken_as_resolved": "10%"}, "Young's modulus": {"bar": "missed, with an error in a change of 20%, against a bar of 13% and 44% for predicting no change", "least_change_taken_as_resolved": "22%"}, "refractive index": {"bar": "missed, with an error in a change of 11%, against a bar of 3.5% and 22% for predicting no change", "least_change_taken_as_resolved": "13%"}, "mean bond length": {"bar": "missed, with an error in a change of 2.7% among films, against a bar of 2% and 22% for predicting no change", "least_change_taken_as_resolved": "4%"}, "mean coordination number": {"bar": "missed, with an error in a change of 13% (15% among films), against a bar of 10% and 69% for predicting no change", "least_change_taken_as_resolved": "17%"}}, "failed": {"Tauc gap, between like materials": "an error in a change of 29%, against a bar of 9% and 24% for predicting no change"}}, "atoms_in_the_cell": {"As": 24, "S": 18, "Se": 28, "Te": 26}, "density_g_per_cm3": 4.568, "youngs_modulus_gpa": 17.237, "mean_coordination": 2.271, "mean_bond_length_angstrom": 2.475, "formation_energy_ev_per_atom": 0.018, "refractive_index": 3.339, "tauc_gap_ev": 1.22, "bulk_modulus_gpa": 14.9, "shear_modulus_gpa": 6.593, "hse06_gap_between_levels_at_gamma_ev": 0.464, "failures": ["It gave no response to a field. Its gap in r²SCAN is under 0.25 eV, which is too narrow for a finite field."], "structure_from_the_learned_potential": {"cubic_cell_side_angstrom": 14.265, "positions_angstrom": {"As": [[13.553, 10.575, 5.276], [11.053, 12.595, 12.549], [4.03, 11.174, 2.05], [4.581, 3.249, 5.528], [3.911, 5.359, 0.553], [6.699, 4.755, 3.711], [11.679, 9.451, 14.219], [2.8, 7.141, 10.44], [9.541, 4.071, 5.922], [9.579, 1.23, 10.869], [0.219, 8.71, 12.112], [13.204, 13.477, 6.804], [0.044, 4.326, 8.375], [6.31, 6.031, 9.689], [5.153, 9.429, 8.95], [14.238, 3.67, 5.313], [1.869, 12.856, 9.198], [4.503, 14.028, 11.304], [9.573, 7.087, 2.074], [1.167, 3.198, 0.137], [9.292, 14.254, 0.412], [4.334, 9.554, 5.333], [10.131, 4.292, 12.794], [7.442, 12.159, 11.871]], "S": [[3.701, 9.214, 10.678], [10.65, 13.394, 10.478], [9.123, 7.816, 10.11], [5.119, 3.594, 1.297], [1.934, 7.272, 12.534], [12.011, 11.521, 6.649], [8.453, 3.913, 11.367], [8.432, 9.13, 7.066], [11.187, 5.197, 6.982], [5.941, 9.955, 2.337], [4.773, 5.355, 4.766], [10.228, 9.04, 3.102], [7.272, 7.647, 10.983], [7.797, 14.165, 12.958], [13.432, 7.999, 13.97], [1.472, 3.477, 9.879], [6.701, 2.755, 4.883], [13.674, 2.478, 7.129]], "Se": [[5.054, 11.88, 12.192], [11.583, 10.288, 11.921], [8.992, 4.121, 0.64], [0.237, 8.887, 6.785], [10.68, 2.067, 8.853], [13.84, 13.52, 9.18], [13.847, 4.482, 13.046], [9.888, 7.779, 14.056], [1.584, 5.001, 6.578], [1.806, 4.926, 1.703], [13.524, 2.353, 1.391], [8.34, 5.976, 5.085], [8.05, 10.498, 13.418], [4.794, 6.978, 2.069], [1.677, 2.12, 4.492], [3.529, 10.429, 7.438], [4.048, 11.779, 4.372], [5.027, 7.229, 7.982], [4.64, 0.971, 13.46], [2.834, 0.251, 7.738], [2.125, 13.931, 11.364], [0.833, 12.472, 5.693], [7.889, 1.15, 1.975], [4.618, 5.829, 11.411], [4.193, 2.99, 12.25], [13.258, 13.551, 12.879], [2.292, 8.549, 4.581], [11.093, 1.99, 12.626]], "Te": [[5.222, 13.525, 7.796], [10.233, 0.452, 5.129], [12.561, 9.04, 8.587], [7.72, 11.1, 5.745], [5.972, 8.641, 0.337], [6.609, 3.776, 13.592], [9.095, 10.164, 9.195], [13.258, 7.007, 10.241], [9.246, 11.851, 1.531], [0.134, 0.661, 3.111], [1.986, 9.479, 2.003], [11.023, 8.319, 5.265], [10.85, 2.986, 3.841], [4.669, 3.444, 8.225], [6.497, 13.448, 2.867], [10.02, 4.573, 9.096], [2.715, 0.246, 0.88], [11.245, 13.113, 3.17], [11.797, 5.595, 2.345], [13.737, 2.765, 11.185], [1.923, 10.767, 13.539], [14.063, 11.989, 0.47], [13.27, 7.042, 4.214], [8.504, 12.841, 7.677], [4.249, 0.766, 3.122], [6.665, 1.645, 8.442]]}}, "structure_relaxed_by_dft": {"cubic_cell_side_angstrom": 14.216, "positions_angstrom": {"As": [[13.561, 10.414, 5.272], [11.042, 12.425, 12.636], [4.098, 11.163, 1.933], [4.555, 3.211, 5.622], [3.891, 5.347, 0.651], [6.526, 4.812, 3.661], [11.723, 9.331, 14.18], [2.904, 7.102, 10.354], [9.398, 4.266, 5.864], [9.536, 1.095, 10.864], [0.361, 8.512, 12.204], [13.078, 13.303, 6.921], [0.13, 4.352, 8.436], [6.457, 6.135, 9.635], [5.11, 9.533, 8.854], [0.003, 3.738, 5.334], [1.94, 12.932, 9.217], [4.544, 13.996, 11.383], [9.38, 7.054, 1.936], [1.074, 3.259, 0.159], [9.269, 14.131, 0.485], [4.217, 9.522, 5.212], [10.034, 4.196, 12.65], [7.322, 12.075, 11.903]], "S": [[3.746, 9.194, 10.653], [10.663, 13.24, 10.548], [9.153, 8.018, 10.29], [5.049, 3.535, 1.347], [2.093, 7.091, 12.502], [11.967, 11.282, 6.661], [8.28, 3.726, 11.336], [8.787, 9.281, 6.872], [11.005, 5.309, 7.046], [5.991, 9.94, 2.332], [4.585, 5.304, 4.737], [10.221, 8.936, 2.976], [7.252, 7.808, 11.005], [7.757, 14.062, 12.992], [13.55, 7.924, 14.089], [1.467, 3.417, 9.945], [6.644, 2.804, 4.877], [13.552, 2.596, 7.179]], "Se": [[4.95, 11.877, 12.427], [11.819, 10.196, 11.908], [9.061, 4.084, 0.66], [0.24, 8.709, 6.76], [10.65, 1.928, 8.826], [13.803, 13.42, 9.27], [13.665, 4.486, 12.992], [10.013, 7.602, 13.879], [1.636, 5.049, 6.64], [1.742, 4.929, 1.778], [13.394, 2.38, 1.403], [8.216, 6.153, 4.961], [8.107, 10.41, 13.346], [4.798, 6.969, 2.156], [1.578, 2.05, 4.525], [3.354, 10.28, 7.323], [3.913, 11.742, 4.269], [5.159, 7.303, 7.928], [4.602, 1.089, 13.443], [2.82, 0.376, 7.68], [2.161, 14.121, 11.334], [0.763, 12.439, 5.75], [7.835, 1.207, 1.956], [4.767, 5.891, 11.386], [4.323, 3.167, 12.135], [13.097, 13.56, 13.225], [2.14, 8.548, 4.337], [11.044, 1.92, 12.615]], "Te": [[5.129, 13.548, 7.648], [9.422, 0.452, 4.96], [12.582, 8.894, 8.547], [7.446, 11.132, 6.051], [6.154, 8.516, 0.417], [6.52, 3.833, 13.573], [9.263, 10.122, 9.105], [13.47, 6.887, 10.102], [9.143, 11.771, 1.679], [14.119, 0.675, 3.206], [2.072, 9.398, 1.822], [11.321, 8.091, 4.942], [10.947, 3.218, 3.912], [4.799, 3.512, 8.3], [6.381, 13.471, 2.805], [9.858, 4.424, 9.079], [2.646, 0.134, 0.768], [10.989, 13.063, 3.365], [11.509, 5.323, 2.089], [13.616, 2.715, 11.164], [1.75, 10.76, 13.052], [14.168, 11.795, 0.584], [13.386, 6.869, 3.551], [8.892, 13.175, 7.289], [4.083, 0.773, 3.028], [6.734, 1.624, 8.359]]}}, "run_times": ["melt and quench on a learned NEP in LAMMPS, and an anneal on PET-MAD-S 1.6, 6 runs (96 to 104 atoms): 1,014 to 1,137 s each on 4 vCPUs (AMD EPYC).", "r²SCAN+rVV10 relaxation in VASP, 6 runs (96 to 104 atoms): 887 to 3,538 s each on 16 vCPUs (AMD EPYC, Intel Xeon).", "r²SCAN response to a field in VASP, with no result, 3 runs: 60 to 238 s each on 16 vCPUs (AMD EPYC, Intel Xeon).", "r²SCAN+rVV10 elastic constants in VASP, 6 runs (96 to 104 atoms): 1,110 to 2,147 s each on 16 vCPUs (AMD EPYC, Intel Xeon).", "HSE06 levels in VASP, 4 runs (96 to 104 atoms): 180 to 268 s each on 16 vCPUs (AMD EPYC).", "r²SCAN optical spectrum in VASP, 4 runs (96 to 104 atoms): 564 to 971 s each on 16 vCPUs (AMD EPYC).", "r²SCAN response to a field in VASP (104 atoms): 1,987 s on 16 vCPUs (AMD EPYC).", "r²SCAN+rVV10 force constants in VASP (104 atoms): 831 s on 16 vCPUs (Intel Xeon)."]}